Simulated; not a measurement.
{"series": "Te in place of As at the dislocations of BAs", "what_changes": "the dislocation", "about": "These values are gathered from the members' own records, and the series may have further members that aren't given here. A pair of members is compared in the methods that have both. The methods disagree on it if two put it in opposite orders, each by more than any stated margin, and it's otherwise too close to tell if one is within that margin. Signs are counted likewise. A percentage is null where the mean size is within the margin. Agreement between methods doesn't show that they're right.", "quantities": [{"quantity": "the binding energy at the best place found, with the Fermi level at mid-gap unless a note says otherwise, in eV (positive for attraction)", "methods_and_checks": ["Plane-wave PAW DFT, on periodic arrays of dislocations 1 to 4 nm apart. r²SCAN relaxed the structures, and the other methods are single points. This kind of calculation missed its small check against measurements. In Si, r²SCAN binds neutral O 44% and neutral B 90% more strongly than measured, and neutral Au 53% more weakly, though measurements average over sites. A weaker check of sites, mostly against images of nitride alloys, passed with 9 of 10: in eight cases in GaN, AlN and diamond (four from one experiment) r²SCAN puts the solute on the observed side of the core, as its size alone would, and in GaN it picks the dislocation that gathers more Al, but not the one that gathers more Mg. Binding energies in other hosts, and the charge levels, are unchecked."], "members": [{"member": "90° Shockley partial (As core; double period)", "note": "Its charge is −1 at the core and +1 in the perfect crystal. Its Fermi level is 15% of the way up the gap. Its record lists doubts."}, {"member": "90° Shockley partial (B core; double period)", "note": "Its charge is +1 at the core and +1 in the perfect crystal. In r²SCAN the clean cell would itself take up charge at that Fermi level, so the neutral line isn't the true reference there. Its record lists other doubts."}, {"member": "30° Shockley partial (As core)", "note": "Its charge is −1 at the core and +1 in the perfect crystal. In r²SCAN the clean cell would itself take up charge at that Fermi level, so the neutral line isn't the true reference there. Its record lists other doubts.", "r²SCAN": 0.96, "HSE06": 0.78, "dielectric-dependent r²SCAN hybrid": 0.93}, {"member": "30° Shockley partial (B core)", "note": "Its charge is +1 at the core and +1 in the perfect crystal. In r²SCAN the clean cell would itself take up charge at that Fermi level, so the neutral line isn't the true reference there. Its record lists other doubts.", "r²SCAN": 0.82, "HSE06": 0.8, "dielectric-dependent r²SCAN hybrid": 0.83}]}]}